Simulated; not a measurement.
{"material": "amorphous SiO₂/largely crystalline HfO₂ with an oxide layer of 75% Li and 25% Na", "family": "dipole layers between amorphous silica and largely crystalline hafnia", "design": {"dopant": "Li", "codopant": "Na", "share": 25}, "added_cations_1e14_per_cm2": {"Li": 5.44, "Na": 1.81}, "method": "Learned potentials made this structure. NEP89 quenched the two films, and PET-MAD relaxed them, and then, with every mass set to 25 u, melted the middle of the stack at 5000 K, held it at 3200 K for 4.5 ps, cooled it to 1400 K in 9 ps and then to 100 K, and relaxed it. r²SCAN at 500 eV (PAW, Γ point, dipole correction) then relaxed it for up to 12 steps, towards 0.12 eV/Å. Atoms tagged 0 stayed where the potentials put them, and those tagged 2 moved as one body. The undoped stacks' and crystalline oxides' values were calculated beforehand in the DFT code, with the same PAW files. A threshold shift is the vacuum step of a blank, which is the same stack with a layer of HfO₂, less this stack's.", "check_against_measurements": "This method missed its check: for six elements, differences between mean shifts were 0.32 V off, where 0.25 was allowed and predicting no change gives 0.44. That supports a large change's direction, and not its size. The other quantities are unchecked. No measured shift was compared for Li. No measured shift was compared for Na.", "limits": "There is no silicon channel, gate metal or fixed charge, and the layer was put at the interface by hand. The potentials have no explicit long-range electrostatics. PET-MAD's energies favour large dipoles more than r²SCAN's do, so it probably exaggerates differences between layers. The slab's free faces can set its gap. The melt's height is fixed by an assumed volume for each oxide, which the added thickness mostly repeats.", "note": "This is one small glass. Its step scatters from glass to glass by 0.6 to 1.2 V, depending on the layer, so only the mean of many is a prediction. A state's shares are as the DFT code divides it among the atoms, and another division would give other shares.", "zero_of_the_shifts": "The blank only adds HfO₂ to HfO₂, which should shift nothing, yet its vacuum step lies 0.26 ± 0.05 V from that of the stack with no layer, for an unknown cause. So the zero of these shifts is unsure by about that much, and those from the blank were mostly more negative than the measured ones.", "threshold_shift_of_all_cells_V": {"mean": -1.028, "standard_error": 0.078, "cells": 127, "mean_from_the_stack_with_no_layer": -0.762}, "r2SCAN": {"vacuum_step_hafnia_less_silica_eV": -0.756, "slab_gap_eV": 3.993, "highest_filled_state_shares": {"O": 0.93, "Si": 0.04, "Hf": 0.01, "Li": 0.02, "Na": 0.0}, "lowest_empty_state_shares": {"O": 0.4, "Si": 0.0, "Hf": 0.59, "Li": 0.0, "Na": 0.0}, "threshold_shift_V": -0.639, "largest_force_left_eV_per_angstrom": 0.06, "dopants": {"Li": {"effective_coordination_number": 2.94, "oxygen_bond_angstrom": 1.92, "share_of_its_oxygens_on_Si": 0.86, "share_of_its_oxygens_on_Hf": 0.36}, "Na": {"effective_coordination_number": 4.95, "oxygen_bond_angstrom": 2.478, "share_of_its_oxygens_on_Si": 0.9, "share_of_its_oxygens_on_Hf": 0.3}}, "Si_O_Si_bridges": 40, "oxygens_on_one_Si": 16, "O_O_bonds": 0}, "structure_from_the_learned_potentials": {"cell_angstrom": [10.5, 10.5, 28.0], "elements": "O O Si O Si O O O O O Si Si O O O O O O O Si O O Si O O O O O Si O O O O Si O Si O Si O O Si O O O Si O O O Si O Si Si Si Si Si O O O O O O O O O Si Si Si Si O Si O Si O O O Hf O O O O O O O Hf Hf O O O O O Hf Hf O O O O O O Hf Hf O O Hf O Hf O O Hf Hf O Hf Hf O O Hf O Hf O O Hf O O O O O O Hf O Hf O O Hf O O O Hf O Hf Hf O O Hf Hf O Li O Li Li O O Li Li Na O Na Li", "tags": "111011001000011111000100110010101011101010011011010000000011000001111111212212121112222111212211112111111221122112221222212122221122111211222112111111111111", "positions_angstrom": [[2.021, 0.718, 13.482], [10.299, 4.256, 9.635], [2.155, 0.49, 9.686], [2.556, 7.418, 8.894], [4.641, 1.954, 14.067], [7.577, 9.084, 12.706], [2.048, 0.667, 8.067], [3.734, 3.728, 6.133], [1.508, 1.714, 10.404], [0.396, 8.59, 7.849], [4.088, 7.032, 8.543], [5.14, 9.681, 7.014], [4.251, 5.845, 7.456], [4.421, 1.598, 12.442], [5.104, 9.584, 12.108], [9.646, 10.263, 14.179], [1.555, 9.542, 10.053], [2.016, 6.291, 11.92], [7.866, 5.01, 7.744], [4.957, 4.532, 6.818], [5.914, 10.472, 8.216], [8.248, 10.485, 9.451], [1.022, 4.642, 8.707], [4.654, 8.32, 7.754], [0.106, 8.226, 12.634], [6.453, 8.721, 10.251], [7.579, 8.41, 8.045], [7.849, 2.363, 8.484], [10.165, 8.692, 14.138], [9.134, 9.117, 5.972], [1.09, 8.589, 14.967], [1.551, 3.405, 7.795], [6.834, 4.63, 10.119], [1.189, 8.236, 9.197], [9.931, 5.717, 12.166], [0.49, 6.89, 11.767], [6.219, 6.813, 11.919], [7.139, 3.821, 8.564], [4.388, 4.863, 11.424], [9.204, 5.132, 5.601], [2.712, 4.884, 11.402], [6.347, 9.361, 5.939], [3.873, 10.435, 6.341], [2.359, 4.805, 9.758], [6.404, 8.487, 11.844], [7.524, 7.031, 5.858], [9.177, 0.027, 16.825], [2.28, 3.618, 12.286], [2.306, 0.413, 6.483], [3.766, 0.522, 10.182], [7.704, 5.474, 6.196], [7.001, 9.549, 9.039], [0.225, 5.644, 5.989], [2.143, 3.384, 6.253], [7.676, 8.526, 6.419], [5.615, 3.677, 8.034], [6.231, 4.824, 5.789], [2.024, 1.841, 5.75], [5.033, 6.616, 9.718], [8.771, 1.935, 11.128], [0.423, 7.21, 5.533], [0.58, 5.734, 7.583], [1.295, 9.807, 5.818], [1.266, 4.502, 5.424], [0.193, 8.676, 6.258], [5.68, 5.68, 10.843], [9.648, 0.838, 15.467], [7.828, 1.466, 9.975], [8.334, 1.778, 15.415], [9.837, 4.843, 13.626], [6.274, 1.189, 10.598], [4.959, 0.534, 11.322], [9.259, 6.926, 20.741], [4.383, 0.527, 14.911], [7.51, 9.679, 22.515], [5.762, 8.39, 22.135], [3.96, 0.316, 18.839], [2.264, 4.406, 20.551], [3.821, 8.057, 15.317], [4.013, 1.996, 22.574], [5.688, 5.699, 16.714], [9.298, 5.812, 16.862], [2.966, 2.813, 17.703], [9.266, 3.148, 22.139], [0.511, 0.562, 21.041], [5.768, 4.398, 20.554], [0.515, 1.996, 22.568], [9.29, 7.707, 15.047], [0.544, 0.135, 18.955], [0.516, 8.323, 17.797], [9.26, 8.391, 22.133], [9.349, 4.604, 18.429], [4.007, 9.68, 22.509], [7.511, 7.239, 22.562], [2.532, 10.366, 16.665], [6.101, 2.395, 14.331], [4.059, 5.391, 18.784], [7.472, 5.604, 18.989], [7.511, 5.807, 21.035], [5.951, 4.514, 18.313], [7.576, 8.389, 18.251], [0.356, 3.416, 18.016], [5.89, 9.353, 18.494], [4.125, 8.253, 18.163], [4.024, 6.748, 16.836], [4.009, 7.241, 22.561], [4.011, 4.436, 22.507], [2.108, 9.522, 18.451], [0.334, 6.745, 16.166], [0.507, 9.682, 22.506], [4.01, 5.81, 21.035], [7.371, 1.563, 17.217], [7.557, 0.398, 18.924], [7.516, 1.994, 22.576], [4.012, 0.562, 21.047], [0.513, 4.437, 22.502], [2.031, 4.406, 18.39], [5.765, 9.649, 20.556], [2.262, 6.929, 20.737], [5.766, 3.145, 22.142], [2.264, 1.677, 20.753], [8.348, 4.884, 14.144], [5.761, 6.923, 20.745], [10.314, 3.314, 13.308], [2.259, 9.652, 20.551], [9.264, 4.402, 20.552], [2.264, 3.148, 22.137], [5.765, 1.673, 20.76], [2.799, 9.711, 14.808], [5.918, 0.067, 16.92], [9.262, 1.677, 20.755], [7.513, 0.56, 21.048], [0.51, 1.648, 15.538], [5.602, 2.624, 17.425], [7.85, 3.267, 18.076], [2.26, 8.393, 22.13], [2.191, 5.885, 16.845], [4.04, 1.379, 17.049], [0.511, 5.812, 21.029], [7.516, 4.435, 22.51], [9.256, 9.652, 20.555], [9.319, 9.374, 18.447], [1.528, 2.547, 14.066], [0.512, 7.241, 22.557], [10.479, 2.718, 10.822], [0.52, 5.752, 19.009], [7.935, 6.104, 15.46], [8.969, 4.926, 10.668], [3.434, 2.822, 14.771], [0.291, 7.309, 10.2], [2.622, 1.784, 11.828], [7.694, 3.164, 14.194], [6.579, 10.091, 14.565], [0.496, 5.49, 14.599], [3.618, 2.88, 9.212], [8.775, 0.089, 12.255]]}, "structure_after_r2SCAN": {"cell_angstrom": [10.5, 10.5, 28.0], "elements": "O O Si O Si O O O O O Si Si O O O O O O O Si O O Si O O O O O Si O O O O Si O Si O Si O O Si O O O Si O O O Si O Si Si Si Si Si O O O O O O O O O Si Si Si Si O Si O Si O O O Hf O O O O O O O Hf Hf O O O O O Hf Hf O O O O O O Hf Hf O O Hf O Hf O O Hf Hf O Hf Hf O O Hf O Hf O O Hf O O O O O O Hf O Hf O O Hf O O O Hf O Hf Hf O O Hf Hf O Li O Li Li O O Li Li Na O Na Li", "tags": "111011001000011111000100110010101011101010011011010000000011000001111111212212121112222111212211112111111221122112221222212122221122111211222112111111111111", "positions_angstrom": [[2.266, 0.937, 13.479], [10.316, 4.265, 9.653], [2.175, 0.486, 9.681], [2.556, 7.418, 8.894], [4.888, 2.278, 13.832], [7.623, 9.189, 12.659], [2.048, 0.667, 8.067], [3.734, 3.728, 6.133], [1.546, 1.725, 10.39], [0.396, 8.59, 7.849], [4.088, 7.032, 8.543], [5.14, 9.681, 7.014], [4.251, 5.845, 7.456], [4.492, 1.75, 12.282], [5.105, 9.668, 12.144], [9.967, 10.429, 14.016], [1.562, 9.544, 10.049], [2.139, 6.386, 11.842], [7.866, 5.01, 7.744], [4.957, 4.532, 6.818], [5.914, 10.472, 8.216], [8.274, 10.467, 9.414], [1.022, 4.642, 8.707], [4.654, 8.32, 7.754], [0.332, 8.362, 12.533], [6.408, 8.783, 10.266], [7.579, 8.41, 8.045], [7.849, 2.363, 8.484], [10.582, 8.897, 14.046], [9.134, 9.117, 5.972], [1.555, 8.803, 14.77], [1.551, 3.405, 7.795], [6.866, 4.666, 10.105], [1.189, 8.236, 9.197], [10.059, 5.829, 12.205], [0.61, 6.97, 11.739], [6.258, 6.877, 11.906], [7.139, 3.821, 8.564], [4.438, 4.912, 11.392], [9.204, 5.132, 5.601], [2.778, 4.957, 11.332], [6.347, 9.361, 5.939], [3.873, 10.435, 6.341], [2.387, 4.844, 9.708], [6.417, 8.561, 11.865], [7.524, 7.031, 5.858], [9.517, 0.222, 16.675], [2.328, 3.695, 12.195], [2.306, 0.413, 6.483], [3.793, 0.495, 10.139], [7.704, 5.474, 6.196], [7.001, 9.549, 9.039], [0.225, 5.644, 5.989], [2.143, 3.384, 6.253], [7.676, 8.526, 6.419], [5.615, 3.677, 8.034], [6.231, 4.824, 5.789], [2.024, 1.841, 5.75], [5.07, 6.644, 9.7], [8.839, 1.875, 11.103], [0.423, 7.21, 5.533], [0.58, 5.734, 7.583], [1.295, 9.807, 5.818], [1.266, 4.502, 5.424], [0.193, 8.676, 6.258], [5.733, 5.727, 10.834], [9.906, 1.006, 15.286], [7.873, 1.449, 9.949], [8.524, 1.857, 15.194], [10.063, 4.985, 13.682], [6.318, 1.191, 10.534], [4.992, 0.586, 11.266], [9.741, 7.169, 20.579], [4.792, 0.871, 14.761], [7.992, 9.922, 22.352], [6.244, 8.633, 21.972], [4.425, 0.562, 18.688], [2.746, 4.649, 20.389], [4.31, 8.327, 15.177], [4.495, 2.239, 22.411], [6.2, 5.99, 16.562], [9.733, 6.142, 16.808], [3.477, 3.061, 17.628], [9.748, 3.39, 21.977], [0.993, 0.805, 20.878], [6.249, 4.641, 20.392], [0.997, 2.239, 22.406], [9.742, 7.944, 15.009], [1.001, 0.377, 18.786], [0.989, 8.572, 17.632], [9.742, 8.634, 21.971], [9.834, 4.833, 18.269], [4.489, 9.923, 22.347], [7.993, 7.482, 22.399], [2.986, 10.617, 16.493], [6.327, 2.827, 13.825], [4.553, 5.663, 18.614], [7.942, 5.836, 18.83], [7.993, 6.05, 20.872], [6.432, 4.767, 18.14], [8.022, 8.624, 18.103], [0.865, 3.75, 17.69], [6.337, 9.587, 18.35], [4.581, 8.503, 18.01], [4.514, 7.008, 16.676], [4.49, 7.484, 22.398], [4.493, 4.679, 22.344], [2.568, 9.783, 18.285], [0.787, 6.958, 16.058], [0.989, 9.924, 22.343], [4.492, 6.052, 20.872], [7.806, 1.781, 17.119], [8.014, 0.619, 18.79], [7.997, 2.237, 22.413], [4.494, 0.805, 20.884], [0.995, 4.68, 22.34], [2.53, 4.684, 18.21], [6.247, 9.892, 20.394], [2.744, 7.172, 20.574], [6.248, 3.387, 21.979], [2.746, 1.919, 20.59], [8.627, 5.098, 14.311], [6.243, 7.166, 20.582], [10.448, 3.441, 13.331], [2.741, 9.895, 20.389], [9.746, 4.644, 20.389], [2.746, 3.391, 21.975], [6.246, 1.916, 20.597], [3.258, 9.961, 14.637], [6.336, 0.312, 16.787], [9.744, 1.92, 20.593], [7.995, 0.802, 20.886], [0.722, 1.855, 15.482], [6.079, 2.888, 17.197], [8.34, 3.489, 17.929], [2.742, 8.636, 21.968], [2.688, 6.15, 16.668], [4.5, 1.626, 16.897], [0.992, 6.054, 20.867], [7.998, 4.678, 22.347], [9.737, 9.895, 20.392], [9.772, 9.588, 18.293], [1.751, 2.777, 14.048], [0.994, 7.484, 22.394], [10.511, 2.727, 10.817], [1.009, 5.994, 18.854], [8.264, 6.427, 15.53], [9.071, 5.108, 10.658], [3.692, 3.098, 14.612], [0.287, 7.301, 10.173], [2.655, 1.835, 11.804], [7.97, 3.384, 14.081], [6.937, 10.497, 14.43], [0.836, 5.595, 14.538], [3.62, 2.89, 9.227], [8.933, 0.121, 12.148]]}, "run_times": ["melt and quench of 2 cells with the learned potential PET-MAD, 64 runs (156 atoms): 2,222 to 4,991 s each on 4 vCPUs (AMD EPYC, Intel Xeon).", "r²SCAN relaxation, 127 runs (156 atoms): 95 to 758 s each on 16 vCPUs (AMD EPYC, Intel Xeon).", "HSE06 single point, 4 runs (156 atoms): 324 to 595 s each on 16 vCPUs (AMD EPYC, Intel Xeon)."]}